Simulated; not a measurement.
{"formula": "Fe4Rh4Pt5", "space_group": "I4/m", "property": "Bader charges", "method": {"name": "r²SCAN, with Bader's analysis of the density", "program": "our DFT code", "known_error": "In our tests on over 100 crystals, our DFT code's and VASP's mean charges of an element differed by 0.01 e in the median, and by about 0.3 e at most, in perchlorates, where our DFT code's match a calculation with all the electrons."}, "notes": ["Sites are numbered by element in the order of the structure's list, and are given only where an element's atoms differ by 0.05 e or more.", "A Bader charge is not an oxidation state: in a salt it's usually smaller, and in an alloy it also counts how the atoms share the space.", "Our own script averages the atoms' charges, and gives any maximum of the density on a bond between two like atoms of a non-metal or metalloid to those atoms.", "Electrons between the atoms, as in an electride, count as an atom's unless the density has a maximum there.", "The values leave out spin–orbit coupling.", "The remaining notes are on the crystal's structure and ground state.", "r²SCAN puts the magnetic metals Cr, Fe and Co too low in energy beside many of their compounds, so one that has been made can seem unstable, most of all where that element is among its competing phases.", "The magnetic orders were compared without spin–orbit coupling, which is strong on Rh, and can change which is lowest.", "r²SCAN can give a metal moments that are too large, or that the real one lacks, and can choose the wrong order."], "caution": "The crystal's structure or ground state is in some doubt; see the notes after the results.", "structure": {"cell": {"a": 9.74, "c": 3.874}, "sites": [["Fe", "8h", 0.1435, 0.2342, 0], ["Rh", "8h", 0.0842, 0.614, 0], ["Pt", "2a", 0, 0, 0], ["Pt", "8h", 0.306, 0.4472, 0]], "relaxed_in": "r²SCAN", "starting_structure": "a calculated one from the Alexandria database"}, "values": {"mean_charges_e": {"Fe": 0.85, "Rh": -0.18, "Pt": -0.54}, "charges_of_unlike_sites_e": {"Pt1": -0.4, "Pt2": -0.57}, "mean_basin_volumes_Å3": {"Fe": 9.9, "Rh": 15.0, "Pt": 16.9}}, "ground_state": {"method": "r²SCAN", "program": "our DFT code", "energy_above_hull_meV_per_atom": 51, "magnetic_order": "ferromagnetic", "kind_of_order_is_decided_in_this_method": false}, "notes_on_the_results": {"notes": ["The remaining notes are on the crystal's structure and ground state.", "The magnetic order is undecided, since the lowest states are too close to rank with confidence."]}, "run_times": {"this_property": ["Our DFT code, r²SCAN single point with Bader charges (13 atoms, 648 k-points, spin-polarised): 61 s on 16 vCPUs (Intel Xeon)."]}}